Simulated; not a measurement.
{"formula": "ScTi3Zn4", "space_group": "P4/mmm", "property": "magnetic ground state among collinear orders", "method": {"name": "r²SCAN", "program": "dft", "known_error": "On metals with no moment on V to Ni or in an f shell in our tests, it told rightly whether a magnet has a net moment or is an antiferromagnet in 4 of 7, gave moments to 7 of 18 that have no magnetic order, and made weak magnets' moments several times too large. Its competing phases and elements may have used any of our builds. Put on one zero, their energies agreed within 0.13 meV per atom in nine of ten, but about one magnetic run in fifty ended in another state."}, "notes": ["The moments are spins alone, and a site's is that within a sphere whose radius is about 0.4 of its atom's shortest bond.", "A label such as Ti1 counts that element's sites, in the structure's order.", "r²SCAN can give a metal moments that are too large, or that the real one lacks, and can choose the wrong order."], "caution": "Some of these results are doubtful; see the notes after them.", "values": {"magnetic_order": "antiferromagnetic", "kind_of_order_is_decided_in_this_method": true, "net_moment_μB_per_formula_unit": 0.0, "site_moments_μB": {"Sc": [0.15, -0.15], "Ti1": [0.79, -0.79], "Ti2": [1.03, -1.03], "Ti3": [0.65, -0.65]}, "list_of_orders": [{"order": "the ground state's order (spins opposed in half of the Ti1–Ti3 pairs at 3.20 Å, half of the Ti1–Ti2 pairs at 4.48 Å, all of the Ti1–Ti1 pairs at 4.53 Å and all of the Ti2–Ti2 pairs at 4.53 Å)", "energy_meV_per_magnetic_atom": -11.7}, {"order": "spins opposed in all of the Ti1–Ti3 pairs at 3.20 Å, all of the Ti1–Ti2 pairs at 4.48 Å, none of the Ti1–Ti1 pairs at 4.53 Å and none of the Ti2–Ti2 pairs at 4.53 Å (0.2 to 0.9 μB on Ti)", "energy_meV_per_magnetic_atom": 0}, {"order": "spins opposed in half of the Ti1–Ti3 pairs at 3.20 Å, half of the Ti1–Ti2 pairs at 4.48 Å, none of the Ti1–Ti1 pairs at 4.53 Å and all of the Ti2–Ti2 pairs at 4.53 Å", "energy_meV_per_magnetic_atom": 3.8}]}, "structure": {"cell": {"a": 4.528, "c": 6.316}, "sites": [["Sc", "1a", 0, 0, 0], ["Ti", "1b", 0, 0, 0.5], ["Ti", "1c", 0.5, 0.5, 0], ["Ti", "1d", 0.5, 0.5, 0.5], ["Zn", "4i", 0, 0.5, 0.2602]], "relaxed_in": "r²SCAN", "starting_structure": "a calculated one from the Alexandria database"}, "ground_state": {"method": "r²SCAN", "program": "dft", "energy_above_hull_meV_per_atom": 37}, "notes_on_the_results": {"notes": ["By their coarse meshes of k-points, the list's energies can be several meV off.", "Spins are parallel out to 3.16 Å, and opposed in half of the Ti1–Ti3 pairs at 3.20 Å and in half of the Ti1–Ti2 pairs at 4.50 Å. The spins form alternating (110) layers, 3.2 Å apart.", "This is the lowest state found from ten collinear starts. The list's distances and energies, per Ti, are from rougher runs with fewer k-points, on the structure relaxed from parallel spins. With the two compared states relaxed and with the full k-points, this state lies 16.9 meV per Ti below the state that parallel spins led to. Some spins of a parallel start turned over by themselves, so there is no relaxed parallel state to compare with. The list leaves out further states, from +11.4 up.", "In its magnetic order, a distortion strains the crystal by up to 1.6%, which is averaged out in the structure that is given."]}}